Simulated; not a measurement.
{"formula": "LaRh3Ga2", "space_group": "P6/mmm", "property": "surface energy and work function", "of": {"face": "(1 1 -2 1)", "termination": "half a plane of Rh, with LaRh2Ga2 at 1.13 Å beneath it as cut"}, "method": {"name": "r²SCAN on a slab", "program": "dft", "known_error": "In our r²SCAN tests, work functions were 0.2 eV too low on average and up to 0.7 (37 faces of 16 crystals), and five elements' mean surface energies within 21% of measurement; compounds' are untested."}, "notes": ["The surface stress is rough: in our test on one face of a metal, it went from 0.8 to 1.9 N/m with the mesh and the thickness.", "The cut leaves half of one plane on each side, and a face that ends in a whole plane can have very different values.", "The slab is bare and stoichiometric. A learned potential (PET-OMat) chose its cut and starting positions, from which r²SCAN relaxed it. A reconstruction may have been missed, and no other thickness was tried."], "values": {"surface_energy_J_per_m2": 1.56, "work_function_eV": 4.08, "tensile_surface_stress_averaged_over_directions_N_per_m": 1.6, "outer_atoms_move_out_from_slab_middle_A": {"Rh": -0.55}}, "structure": {"cell": {"a": 5.654, "c": 3.79}, "sites": [["La", "1a", 0, 0, 0], ["Rh", "3g", 0.5, 0, 0.5], ["Ga", "2c", "1/3", "2/3", 0]], "relaxed_in": "r²SCAN", "starting_structure": "a calculated one from the Materials Project", "slab": {"atoms": 60, "thickness_A": 11.3, "surface_cell": {"a": 6.81, "b": 13.61, "gamma": 88.0}}}, "ground_state": {"method": "r²SCAN", "program": "dft", "energy_above_hull_meV_per_atom": 0, "magnetic_order": "none"}, "notes_on_the_results": {"notes": ["The cut breaks 17.3 La–Rh (3.40 Å), 13.0 Rh–Ga (2.50 Å), 8.6 La–Ga (3.26 Å), 8.6 Rh–Rh (2.83 Å) and 2.2 La–La (3.79 Å) bonds per nm², for the two new faces together.", "Another cut of this face gives 1.58 J/m², as the mean of its two sides."]}, "run_times": {"this_property": ["The learned potential PET-OMat, first guess at the structure, which DFT may not use (6 atoms): 6 s on 4 vCPUs (AMD EPYC).", "The learned potential PET-OMat, screening and relaxations of candidate slabs, 4 runs (at most 112 atoms): from 46 s (1 face) to 4.4 min (11 faces) on 16 vCPUs (AMD EPYC), summing to 7.5 min.", "r²SCAN relaxation in a fixed cell, 6 runs (cell with vacuum): from 23 s (24 atoms, 49 k-points, 5 steps) to 3.6 min (60 atoms, 18 k-points, 7 steps) on 16 vCPUs (AMD EPYC), summing to 9.5 min.", "r²SCAN single point, 8 runs: from 17 s (24 atoms, 100 k-points, cell with vacuum) to 92 s (60 atoms, 32 k-points, cell with vacuum) on 16 vCPUs (AMD EPYC), summing to 7.7 min.", "r²SCAN single point, 4 runs: from 14 s (6 atoms, 1,800 k-points) to 4.6 min (12 atoms, 928 k-points) on 4 vCPUs, summing to 6.1 min.", "Together these used 7.0 vCPU-hours.", "These runs were for 6 cuts of its faces together."]}}